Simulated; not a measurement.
{"series": "Guests as interstitials at the Σ9 (221)[1-10] symmetric tilt boundary of CoSi2 (fluorite)", "what_changes": "the guest", "about": "These values are gathered from the members' own records, and the series may have further members that aren't given here. A pair of members is compared in the methods that have both. The methods disagree on it if two put it in opposite orders, each by more than any stated margin, and it's otherwise too close to tell if one is within that margin. Signs are counted likewise. A percentage is null where the mean size is within the margin. Agreement between methods doesn't show that they're right.", "quantities": [{"quantity": "segregation energy, in eV: the guest's lowest form at the boundary less its lowest in the bulk, so negative where it's bound", "methods_and_checks": [{"for": ["H as an interstitial", "B as an interstitial", "C as an interstitial", "O as an interstitial"], "about": "r²SCAN relaxations, from a learned potential's search, with the other methods as single points on those structures, scaled to their own lattices. They're at 0 K, with one guest in a small periodic cell. A guest is kept to its named sort of site, in the bulk too, though it may prefer another. In our tests on 6 cases in conducting compounds, twice the area moved the lowest segregation energy by 0.03 eV on average (3% of the mean size, and at most 0.05 eV), and the change in the work of separation by 0.02 eV on average (2% of the mean size, and at most 0.03 eV). Harder searches on other potentials found a form over 0.05 eV lower, in the bulk or at the boundary, in 1 of 20 random cases, and on the faces in 1 of 20. The wider cells were of NiAl, RuAl and TiN, the searches were in those, ZrN and TaN, and neither had a silicide or an antisite. An added guest in a conducting compound has many forms. Too few measurements could be compared to pass or fail our segregation energies in conducting compounds. Against the only one, a loosely measured free energy in NiAl, r²SCAN bound the guest too strongly, by 438% of the measured size."}, {"for": ["F as an interstitial"], "about": "r²SCAN relaxations, from a learned potential's search, with the other methods as single points on those structures, scaled to their own lattices. They're at 0 K, with one guest in a small periodic cell. A guest is kept to its named sort of site, in the bulk too, though it may prefer another. In our tests on 6 cases in conducting compounds, twice the area moved the lowest segregation energy by 0.03 eV on average (3% of the mean size, and at most 0.05 eV), and the change in the work of separation by 0.02 eV on average (2% of the mean size, and at most 0.03 eV). Harder searches on other potentials found a form over 0.05 eV lower, in the bulk or at the boundary, in 1 of 20 random cases, and on the faces in 1 of 20. The wider cells were of NiAl, RuAl and TiN, the searches were in those, ZrN and TaN, and neither had a silicide or an antisite. An added guest in a conducting compound has many forms. The perfect crystal's energy, from which a segregation energy counts, is corrected to a cell of 324 sites, by r²SCAN's change there, in every method. Too few measurements could be compared to pass or fail our segregation energies in conducting compounds. Against the only one, a loosely measured free energy in NiAl, r²SCAN bound the guest too strongly, by 438% of the measured size."}], "members": [{"member": "H as an interstitial", "r²SCAN": -0.69, "PBEsol": -0.67, "RPBE": -0.63}, {"member": "B as an interstitial", "note": "In a form that counts in the perfect crystal, the pushed Co atom lies 4.7 Å from the guest. So they're nearly two separate defects, which in our tests of CoSi2 gained nothing by parting further. In a form that counts at the boundary, the pushed Co atom lies 4.6 Å from the guest. So they're nearly two separate defects, which may gain more by parting further than was allowed.", "r²SCAN": -0.01, "PBEsol": -0.01, "RPBE": -0.07}, {"member": "C as an interstitial", "note": "In a form that counts in the perfect crystal, the pushed Co atom lies 4.7 Å from the guest. So they're nearly two separate defects, which in our tests of CoSi2 gained nothing by parting further. In PBEsol, at the boundary, there's no value. Another form or spin state lies over 0.05 eV below r²SCAN's lowest there, in that method.", "r²SCAN": -0.46, "RPBE": -0.58}, {"member": "O as an interstitial", "r²SCAN": -1.18, "PBEsol": -1.23, "RPBE": -1.25}, {"member": "F as an interstitial", "note": "In its lowest form at the boundary the two sides have sheared by 0.4 Å, which one atom couldn't do to a wide boundary, so its energy depends on the cell's coverage.", "r²SCAN": -0.38, "PBEsol": -0.57, "RPBE": -0.46}], "agreement": {"margin": 0.05, "all methods": {"on_each_member's_sign": {"agree": 4, "disagree": 0, "too_close_to_tell": 1}, "on_each_pair's_order": {"agree": 9, "disagree": 0, "too_close_to_tell": 1}}, "RPBE against r²SCAN": {"on_each_member's_sign": {"agree": 4, "disagree": 0, "too_close_to_tell": 1}, "on_each_pair's_order": {"agree": 9, "disagree": 0, "too_close_to_tell": 1}, "mean_difference": -0.054, "mean_absolute_difference_as_percent_of_the_mean_size": 14.3, "mean_absolute_difference_in_changes_between_members_as_percent_of_their_mean_size": 14.3}, "PBEsol against r²SCAN": {"on_each_member's_sign": {"agree": 3, "disagree": 0, "too_close_to_tell": 1}, "on_each_pair's_order": {"agree": 6, "disagree": 0}, "mean_difference": -0.055, "mean_absolute_difference_as_percent_of_the_mean_size": 11.5, "mean_absolute_difference_in_changes_between_members_as_percent_of_their_mean_size": 17.8}}}, {"quantity": "change in the ideal work of separation, in eV for each guest, when the boundary is parted into two free faces, with the guest in its lowest form on or just under either face", "methods_and_checks": ["r²SCAN relaxations, from a learned potential's search, with the other methods as single points on those structures, scaled to their own lattices. They're at 0 K, with one guest in a small periodic cell. A guest is kept to its named sort of site, in the bulk too, though it may prefer another. In our tests on 6 cases in conducting compounds, twice the area moved the lowest segregation energy by 0.03 eV on average (3% of the mean size, and at most 0.05 eV), and the change in the work of separation by 0.02 eV on average (2% of the mean size, and at most 0.03 eV). Harder searches on other potentials found a form over 0.05 eV lower, in the bulk or at the boundary, in 1 of 20 random cases, and on the faces in 1 of 20. The wider cells were of NiAl, RuAl and TiN, the searches were in those, ZrN and TaN, and neither had a silicide or an antisite. An added guest in a conducting compound has many forms. Too few measurements could be compared to pass or fail our changes to cohesion in conducting compounds. r²SCAN had the right sign for 0 of 2 guests that mechanical tests find to strengthen NiAl's boundaries, or for 2 of 2 with the guest left where the cut finds it. No other compound was checked."], "members": [{"member": "H as an interstitial", "r²SCAN": -0.67, "PBEsol": -0.52, "RPBE": -0.58}, {"member": "B as an interstitial", "note": "In a form that counts in the perfect crystal, the pushed Co atom lies 4.7 Å from the guest. So they're nearly two separate defects, which in our tests of CoSi2 gained nothing by parting further. In a form that counts at the boundary, the pushed Co atom lies 4.6 Å from the guest. So they're nearly two separate defects, which may gain more by parting further than was allowed. In a form that counts on the faces, the pushed Co atom lies 4.5 Å from the guest. So they're nearly two separate defects, which may gain more by parting further than was allowed. In a form that counts on the faces, the pushed Co atom lies 4.7 Å from the guest. So they're nearly two separate defects, which may gain more by parting further than was allowed.", "r²SCAN": -0.95, "PBEsol": -0.88, "RPBE": -0.81}, {"member": "C as an interstitial", "note": "In a form that counts in the perfect crystal, the pushed Co atom lies 4.7 Å from the guest. So they're nearly two separate defects, which in our tests of CoSi2 gained nothing by parting further. In PBEsol, at the boundary, there's no value. Another form or spin state lies over 0.05 eV below r²SCAN's lowest there, in that method. In a form that counts on the faces, the pushed Co atom lies 4.3 Å from the guest. So they're nearly two separate defects, which may gain more by parting further than was allowed.", "r²SCAN": -1.3, "RPBE": -1.05}, {"member": "O as an interstitial", "r²SCAN": -1.66, "PBEsol": -1.62, "RPBE": -1.48}, {"member": "F as an interstitial", "note": "In its lowest form at the boundary the two sides have sheared by 0.4 Å, which one atom couldn't do to a wide boundary, so its energy depends on the cell's coverage. ", "r²SCAN": -3.29, "PBEsol": -2.97, "RPBE": -3.1}], "agreement": {"margin": 0.05, "all methods": {"on_each_member's_sign": {"agree": 5, "disagree": 0}, "on_each_pair's_order": {"agree": 10, "disagree": 0}}, "RPBE against r²SCAN": {"on_each_member's_sign": {"agree": 5, "disagree": 0}, "on_each_pair's_order": {"agree": 10, "disagree": 0}, "mean_difference": 0.17, "mean_absolute_difference_as_percent_of_the_mean_size": 10.8, "mean_absolute_difference_in_changes_between_members_as_percent_of_their_mean_size": 6.2}, "PBEsol against r²SCAN": {"on_each_member's_sign": {"agree": 4, "disagree": 0}, "on_each_pair's_order": {"agree": 6, "disagree": 0}, "mean_difference": 0.145, "mean_absolute_difference_as_percent_of_the_mean_size": 8.8, "mean_absolute_difference_in_changes_between_members_as_percent_of_their_mean_size": 10.7}}}]}